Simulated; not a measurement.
{"formula": "GaGeO3", "space_group": "P-31m", "property": "Bader charges", "method": {"name": "r²SCAN, with Bader's analysis of the density", "program": "our DFT code", "known_error": "In our tests on over 100 crystals, our DFT code's and VASP's mean charges of an element differed by 0.01 e in the median, and by about 0.3 e at most, in perchlorates, where our DFT code's match a calculation with all the electrons."}, "notes": ["A Bader charge is not an oxidation state: in a salt it's usually smaller, and in an alloy it also counts how the atoms share the space.", "Our own script averages the atoms' charges, and gives any maximum of the density on a bond between two like atoms of a non-metal or metalloid to those atoms.", "The remaining notes are on the crystal's structure and ground state.", "The gap in r²SCAN is typically 20 to 30% too narrow, by our tests."], "values": {"mean_charges_e": {"Ga": 2.04, "Ge": 1.88, "O": -1.31}, "mean_basin_volumes_Å3": {"Ga": 6.7, "Ge": 12.1, "O": 14.2}}, "structure": {"cell": {"a": 4.956, "c": 5.845}, "sites": [["Ga", "2c", "1/3", "2/3", 0], ["Ge", "2e", 0, 0, 0.2933], ["O", "6k", 0.3378, 0, 0.1868]], "relaxed_in": "r²SCAN", "starting_structure": "a calculated one from the Alexandria database"}, "ground_state": {"method": "r²SCAN", "program": "our DFT code", "energy_above_hull_meV_per_atom": 44, "magnetic_order": "none"}, "run_times": {"this_property": ["Our DFT code, r²SCAN single point with Bader charges (10 atoms, 448 k-points): 9 s on 4 vCPUs (AMD EPYC)."]}}